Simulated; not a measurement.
{"formula": "CdSe", "space_group": "P6_3mc", "property": "the elastic constants, and the bulk, shear and Young's moduli", "method": {"name": "small strains, starting from the crystal as relaxed in r²SCAN+D4", "program": "our DFT code", "run_in": "r²SCAN+D4", "as_run": ["Our DFT code strained the relaxed crystal, in r²SCAN+D4."], "in_general": "The cell is strained slightly along each independent direction, its atoms are relaxed, and the elastic constants are read from the stresses, in the ground state's own method and magnetic order. The moduli are Hill's means for a dense polycrystal at 0 K. They say how a perfect crystal gives at first, and nothing of when it yields or breaks. Our DFT code, VASP or ABINIT gives the forces and stresses, and our own scripts fit the constants to them. Outside our DFT code they also relax the atoms, and they correct VASP's stress for its cutoff."}, "notes": ["Our DFT code strained the relaxed crystal, in r²SCAN+D4."], "structure": {"cell": {"a": 4.324, "c": 7.05}, "sites": [["Cd", "2b", "1/3", "2/3", 0], ["Se", "2b", "1/3", "2/3", 0.3759]], "relaxed_in": "r²SCAN+D4", "starting_structure": "a measured one from the Crystallography Open Database"}, "values": {"bulk_modulus_in_GPa": 53, "shear_modulus_in_GPa": 15, "Young's_modulus_in_GPa": 40}, "notes_on_the_results": {"notes": ["Elastic constants in GPa (atoms relaxed under strains of about 1%, x along a and y in the plane of a and b): C₁₁ = 73.6, C₁₂ = 45.8, C₁₃ = 38.8, C₃₃ = 83.1, C₄₄ = 12.5.", "A polycrystal, by Hill's mean: bulk modulus 53.0 GPa, shear modulus 14.6 GPa, Young's modulus 40.1 GPa, Poisson's ratio 0.37.", "A scan of these strained cells with the program dftd4 found no sharp step in D4."]}, "run_times": {"this_calculation": ["Our DFT code, r²SCAN+D4 relaxation in a fixed cell for the elastic constants, 5 runs (4 atoms, 196 k-points): from 8 s (1 step) to 92 s (3 steps) on 4 vCPUs (Intel Xeon), summing to 3.4 min.", "dftd4, D4 dispersion coefficients under strain (4 atoms): 1 s on 4 vCPUs (Intel Xeon).", "Together these used 14 vCPU-minutes."]}}